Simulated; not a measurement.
{"material": "amorphous Al₀.₉La₀.₁O₁.₅ on Ge₇Sn", "family": "amorphous insulators on silicon, germanium and other cubic channels", "design": {"channel": "Ge7Sn", "host": "Al", "guest": "La", "share": 0.1, "nitrogen": 0}, "what": "one periodic stack of amorphous Al₀.₉La₀.₁O₁.₅ and Ge₇Sn(001), with two interfaces", "formula": "Al54La6Sn12Ge76O106", "method": "A stack is periodic, with two abrupt interfaces on Ge₇Sn(001), and has no native oxide, interlayer, hydrogen or fixed charge. The insulator has just enough extra anions to take the electrons of the faces' cut bonds. The channel is an unstrained, ordered cell of eight atoms, and not a random alloy. The insulator was melted and quenched between the faces by the learned potential PET-MAD, with every mass set to 25 u, under restraints that keep the channel whole, its back bonds free of anions, the anions apart and the film unpolarised. Then r²SCAN relaxed it for up to about eight steps at one k-point, with the channel's inner planes held, and lined up the two sides by the potentials at their atoms. The insulator's edges are medians over 6 cells of the glass alone, which PET-MAD quenched and r²SCAN relaxed. They are from PBE0 with 1/ε∞ of exact exchange, in one snapshot of PET-MAD's zero-point and 300 K vibrations. The channel's edges are HSE06's at r²SCAN's lattice, with the valence edge raised as spin–orbit coupling raises r²SCAN's. The code is our DFT code, but for the channel's lattice and spin–orbit shift and the glass's ε∞, which are VASP's.", "check_against_measurements": {"summary": "This method failed its check, against internal photoemission from one group on 12 channels and photoemission from seven groups on silicon. Between channels, a change in the insulator's conduction edge over the channel's valence edge was 0.68 eV off (root mean square), where 0.5 was allowed and predicting no change gives 0.70. A change of insulator was 0.69 eV off for electrons, against 0.64, and 0.87 for holes, against 0.92. Without silica, both were about twice as far off as predicting no change. Against internal photoemission, the conduction edges of insulators other than silica lay 0.5 eV too low on silicon, on average, and 0.5 eV too high on germanium. Barriers for holes were 0.7 eV too high on average, and Al₂O₃'s and HfO₂'s on silicon 0.9 to 2.3 eV too high. Nine of the alloy channels weren't compared, SiGe among them. The channel's gap, which the barrier for electrons subtracts, is unchecked, as are the density, the permittivity and the bonds.", "properties": {}}, "caveats": ["The potential feels no long-range field, and it sets where the ions near the interface end up, and so the interface's dipole. Melting eight pairs again in r²SCAN moved their mean barriers by up to 0.7 eV, and the standard errors leave that out.", "A stack has a gap if r²SCAN gives it over 0.3 eV at its one k-point. The others are averaged in, and the mean is unsound if they are the majority.", "By our own rule, a cell is partly crystallised if its cations' strongest Bragg peak is over half a perfect crystal's. Glassy ones have 0.15 to 0.4 of it, and some lie between.", "The hybrid's gaps of these glasses can miss those of real films by about 2 eV either way. Silica's is 9.9 eV against a measured 8.9 (Afanas'ev and Stesmans, 2000)."], "caution": "Some of these results are doubtful; see the notes after them.", "against_photoemission": "This very pair wasn't compared. In the check's Al₂O₃ on Ge₇Sn, the insulator's conduction edge over the channel's valence edge is within 0.1 eV of one group's measured value, and the barrier for holes is 0.97 eV above what follows from that group's gap of the insulator. This design may miss by another amount.", "this_stack": {"electron_barrier_ev": null, "hole_barrier_ev": null, "r2scan_gap_at_one_k_point_ev": 0.136}, "mean_of_all_stacks": {"electron_barrier_ev": null, "hole_barrier_ev": null, "percent_with_a_gap": 30.0}, "partly_crystallised": false, "strongest_bragg_peak_of_the_cations": 0.185, "mean_atom_of_the_channel_faces": {"bonds_to_insulator_anions": 2.0, "bonds_to_insulator_cations": 0.125, "bonds_along_the_face": 0.125, "share_with_under_four_bonds": 0.0}, "largest_force_left_ev_angstrom": 0.131, "quench_ps": 13.8, "structure_from_learned_potential": {"lattice_angstrom": [[11.592, 0.0, 0.0], [0.0, 11.592, 0.0], [0.0, 0.0, 32.053]], "sites_fractional": [["Ge", 0.0113, 0.0299, 0.4479], ["Ge", 0.2125, 0.2494, 0.4626], ["Ge", 0.0222, 0.544, 0.4541], ["Ge", 0.2248, 0.759, 0.4519], ["Ge", 0.5783, 0.0434, 0.4496], ["Ge", 0.6981, 0.2305, 0.4574], ["Ge", 0.5202, 0.5074, 0.4512], ["Ge", 0.6812, 0.7275, 0.4675], ["Ge", 0.121, 0.3856, 0.4111], ["Sn", 0.3726, 0.1208, 0.4202], ["Ge", 0.1214, 0.8871, 0.4047], ["Sn", 0.3742, 0.6362, 0.4101], ["Ge", 0.6138, 0.3645, 0.4062], ["Sn", 0.8607, 0.1485, 0.408], ["Ge", 0.6395, 0.8703, 0.4078], ["Sn", 0.8621, 0.6397, 0.4074], ["Ge", 0.0064, 0.2625, 0.3624], ["Ge", 0.2539, 0.0027, 0.3632], ["Ge", 0.0029, 0.7591, 0.3607], ["Ge", 0.2496, 0.4988, 0.3636], ["Ge", 0.4895, 0.2442, 0.3632], ["Ge", 0.7543, 0.9981, 0.3612], ["Ge", 0.5062, 0.7576, 0.362], ["Ge", 0.7437, 0.4914, 0.3626], ["Ge", 0.125, 0.125, 0.3179], ["Ge", 0.375, 0.375, 0.3179], ["Ge", 0.125, 0.625, 0.3179], ["Ge", 0.375, 0.875, 0.3179], ["Ge", 0.625, 0.125, 0.3179], ["Ge", 0.875, 0.375, 0.3179], ["Ge", 0.625, 0.625, 0.3179], ["Ge", 0.875, 0.875, 0.3179], ["Ge", 0.0041, 0.9959, 0.2742], ["Ge", 0.2459, 0.2541, 0.2742], ["Ge", 0.0041, 0.4959, 0.2742], ["Ge", 0.2459, 0.7541, 0.2742], ["Ge", 0.5041, 0.9959, 0.2742], ["Ge", 0.7459, 0.2541, 0.2742], ["Ge", 0.5041, 0.4959, 0.2742], ["Ge", 0.7459, 0.7541, 0.2742], ["Ge", 0.125, 0.375, 0.2275], ["Sn", 0.375, 0.125, 0.2275], ["Ge", 0.125, 0.875, 0.2275], ["Sn", 0.375, 0.625, 0.2275], ["Ge", 0.625, 0.375, 0.2275], ["Sn", 0.875, 0.125, 0.2275], ["Ge", 0.625, 0.875, 0.2275], ["Sn", 0.875, 0.625, 0.2275], ["Ge", 0.0041, 0.2541, 0.1808], ["Ge", 0.2459, 0.9959, 0.1808], ["Ge", 0.0041, 0.7541, 0.1808], ["Ge", 0.2459, 0.4959, 0.1808], ["Ge", 0.5041, 0.2541, 0.1808], ["Ge", 0.7459, 0.9959, 0.1808], ["Ge", 0.5041, 0.7541, 0.1808], ["Ge", 0.7459, 0.4959, 0.1808], ["Ge", 0.125, 0.125, 0.1371], ["Ge", 0.375, 0.375, 0.1371], ["Ge", 0.125, 0.625, 0.1371], ["Ge", 0.375, 0.875, 0.1371], ["Ge", 0.625, 0.125, 0.1371], ["Ge", 0.875, 0.375, 0.1371], ["Ge", 0.625, 0.625, 0.1371], ["Ge", 0.875, 0.875, 0.1371], ["Ge", 0.9973, 0.0036, 0.091], ["Ge", 0.2626, 0.2409, 0.0937], ["Ge", 0.0121, 0.4926, 0.0948], ["Ge", 0.2486, 0.7576, 0.0913], ["Ge", 0.5102, 0.9904, 0.0901], ["Ge", 0.7425, 0.2498, 0.0945], ["Ge", 0.5003, 0.5065, 0.0935], ["Ge", 0.7601, 0.7395, 0.0933], ["Ge", 0.1472, 0.3772, 0.0535], ["Sn", 0.3945, 0.1281, 0.0394], ["Ge", 0.1369, 0.8945, 0.0465], ["Sn", 0.385, 0.6396, 0.0419], ["Ge", 0.6302, 0.3827, 0.0519], ["Sn", 0.854, 0.121, 0.04], ["Ge", 0.6437, 0.8598, 0.0475], ["Sn", 0.8915, 0.6098, 0.0432], ["Ge", 0.0474, 0.2806, 0.9967], ["Ge", 0.2119, 0.0531, 0.9989], ["Ge", 0.0204, 0.7653, 0.0032], ["Ge", 0.2719, 0.4779, 0.0042], ["Ge", 0.5041, 0.2994, 0.9998], ["Ge", 0.7668, 0.9456, 0.9925], ["Ge", 0.5557, 0.7254, 0.9965], ["Ge", 0.8026, 0.424, 0.0069], ["O", 0.2877, 0.8394, 0.4911], ["Al", 0.9686, 0.8705, 0.6679], ["O", 0.4581, 0.4401, 0.7396], ["O", 0.2949, 0.8541, 0.9166], ["Al", 0.7369, 0.5743, 0.934], ["O", 0.8036, 0.1785, 0.7068], ["Al", 0.5322, 0.8633, 0.5343], ["O", 0.172, 0.2593, 0.814], ["O", 0.9598, 0.0304, 0.6607], ["La", 0.1318, 0.1952, 0.8887], ["O", 0.4754, 0.2218, 0.5119], ["O", 0.6697, 0.9862, 0.7295], ["Al", 0.3537, 0.9594, 0.7665], ["Al", 0.9098, 0.6514, 0.5272], ["O", 0.0651, 0.7432, 0.9443], ["O", 0.0711, 0.1782, 0.714], ["O", 0.8446, 0.6636, 0.9135], ["O", 0.6842, 0.5537, 0.709], ["Al", 0.9211, 0.7873, 0.9261], ["Al", 0.7132, 0.6955, 0.6926], ["O", 0.0531, 0.5477, 0.8359], ["Al", 0.7938, 0.3355, 0.7077], ["Al", 0.3226, 0.0129, 0.901], ["Al", 0.0961, 0.7694, 0.5848], ["Al", 0.8904, 0.1074, 0.6165], ["Al", 0.9024, 0.2095, 0.8347], ["Al", 0.9569, 0.027, 0.7926], ["Al", 0.9145, 0.4664, 0.7767], ["O", 0.2525, 0.2417, 0.7432], ["O", 0.968, 0.9784, 0.4967], ["O", 0.6446, 0.3228, 0.697], ["Al", 0.1547, 0.4349, 0.8199], ["Al", 0.0882, 0.2519, 0.7649], ["Al", 0.2944, 0.6666, 0.7758], ["O", 0.9147, 0.6059, 0.7527], ["O", 0.3955, 0.3279, 0.8154], ["Al", 0.5309, 0.7411, 0.8197], ["Al", 0.3183, 0.709, 0.596], ["O", 0.9599, 0.1793, 0.7822], ["O", 0.4677, 0.484, 0.5045], ["Al", 0.0664, 0.9309, 0.8566], ["O", 0.5574, 0.7399, 0.5004], ["O", 0.4089, 0.7351, 0.6403], ["O", 0.6609, 0.7033, 0.6367], ["O", 0.4586, 0.7529, 0.5664], ["O", 0.9306, 0.8875, 0.8858], ["O", 0.7707, 0.014, 0.6179], ["O", 0.1362, 0.6409, 0.4675], ["Al", 0.6498, 0.1551, 0.7148], ["O", 0.9502, 0.5249, 0.5013], ["Al", 0.5449, 0.7965, 0.6151], ["O", 0.755, 0.2232, 0.8313], ["Al", 0.2781, 0.9253, 0.5367], ["O", 0.3302, 0.6421, 0.7219], ["Al", 0.4405, 0.0295, 0.6722], ["O", 0.9203, 0.9857, 0.7385], ["O", 0.1892, 0.0029, 0.8712], ["O", 0.8941, 0.7504, 0.8207], ["O", 0.3666, 0.5706, 0.5762], ["O", 0.4422, 0.3599, 0.581], ["O", 0.0714, 0.1281, 0.9992], ["O", 0.5602, 0.7487, 0.7063], ["O", 0.1107, 0.7739, 0.8622], ["La", 0.5867, 0.0739, 0.8324], ["O", 0.5704, 0.1156, 0.6697], ["O", 0.4396, 0.9552, 0.7206], ["Al", 0.6243, 0.0404, 0.6221], ["O", 0.8136, 0.9676, 0.8047], ["O", 0.8243, 0.5248, 0.8175], ["Al", 0.6843, 0.5285, 0.8376], ["Al", 0.8985, 0.3939, 0.63], ["O", 0.2631, 0.3299, 0.5046], ["Al", 0.2909, 0.4881, 0.9099], ["O", 0.4359, 0.6294, 0.8022], ["O", 0.0899, 0.5709, 0.687], ["O", 0.1299, 0.6998, 0.7756], ["O", 0.2996, 0.6426, 0.9041], ["O", 0.509, 0.763, 0.873], ["Al", 0.5765, 0.3744, 0.9078], ["O", 0.4724, 0.5144, 0.6625], ["O", 0.6378, 0.8677, 0.574], ["O", 0.3856, 0.0828, 0.7967], ["O", 0.6131, 0.1946, 0.7672], ["O", 0.4763, 0.99, 0.8937], ["Al", 0.509, 0.0957, 0.5374], ["O", 0.6624, 0.499, 0.892], ["O", 0.0855, 0.1569, 0.4772], ["La", 0.8438, 0.8827, 0.562], ["Al", 0.1214, 0.5304, 0.6338], ["O", 0.7678, 0.4645, 0.6157], ["Al", 0.406, 0.7526, 0.9108], ["O", 0.8249, 0.6712, 0.5712], ["O", 0.9973, 0.8416, 0.616], ["O", 0.2029, 0.4983, 0.9551], ["O", 0.6841, 0.9016, 0.8658], ["O", 0.5268, 0.8702, 0.7899], ["O", 0.6665, 0.6696, 0.8176], ["O", 0.9595, 0.0721, 0.5702], ["Al", 0.9951, 0.67, 0.7102], ["La", 0.9925, 0.4718, 0.9037], ["O", 0.0159, 0.7525, 0.5397], ["O", 0.4213, 0.9717, 0.5444], ["O", 0.749, 0.7758, 0.7487], ["O", 0.2125, 0.9962, 0.7425], ["O", 0.4257, 0.4205, 0.8987], ["O", 0.0597, 0.917, 0.8004], ["La", 0.6637, 0.3288, 0.5742], ["O", 0.6123, 0.5495, 0.5665], ["Al", 0.4008, 0.3453, 0.5276], ["Al", 0.5708, 0.4546, 0.7024], ["Al", 0.4127, 0.2892, 0.8683], ["O", 0.5074, 0.7958, 0.9493], ["O", 0.0161, 0.459, 0.6078], ["Al", 0.0429, 0.6928, 0.8211], ["O", 0.9711, 0.3196, 0.8609], ["O", 0.246, 0.068, 0.9462], ["O", 0.2538, 0.4498, 0.6416], ["O", 0.0553, 0.4019, 0.7716], ["Al", 0.9368, 0.109, 0.7067], ["O", 0.6511, 0.6235, 0.9741], ["O", 0.5131, 0.9375, 0.6354], ["Al", 0.8015, 0.6695, 0.7866], ["O", 0.2942, 0.8243, 0.7787], ["O", 0.6932, 0.9414, 0.9457], ["Al", 0.5871, 0.8913, 0.9089], ["O", 0.3109, 0.1011, 0.6698], ["O", 0.1945, 0.0442, 0.5369], ["O", 0.9778, 0.0768, 0.8487], ["O", 0.3302, 0.1716, 0.88], ["O", 0.8716, 0.7439, 0.6822], ["Al", 0.4422, 0.4681, 0.7928], ["O", 0.892, 0.285, 0.009], ["O", 0.5975, 0.3204, 0.9572], ["O", 0.8144, 0.7412, 0.4927], ["O", 0.5879, 0.1327, 0.5812], ["O", 0.5987, 0.4316, 0.8093], ["O", 0.3795, 0.3807, 0.9843], ["Al", 0.6863, 0.3081, 0.7925], ["O", 0.2368, 0.8288, 0.5757], ["Al", 0.8199, 0.8689, 0.8475], ["O", 0.5593, 0.2569, 0.8737], ["Al", 0.3122, 0.2149, 0.794], ["Al", 0.0542, 0.0725, 0.5291], ["O", 0.5929, 0.9941, 0.503], ["O", 0.8186, 0.455, 0.9524], ["O", 0.1996, 0.4162, 0.8746], ["Al", 0.7886, 0.9216, 0.7524], ["O", 0.8958, 0.8494, 0.9768], ["O", 0.7247, 0.2788, 0.5073], ["Al", 0.5624, 0.8757, 0.7362], ["Al", 0.7211, 0.6007, 0.5998], ["Al", 0.1452, 0.8548, 0.7573], ["O", 0.269, 0.5053, 0.7901], ["O", 0.9104, 0.3918, 0.6842], ["Al", 0.491, 0.6074, 0.5439], ["Al", 0.4422, 0.663, 0.686], ["O", 0.0634, 0.8157, 0.7096], ["O", 0.1721, 0.6567, 0.61], ["O", 0.8506, 0.2523, 0.6143], ["La", 0.253, 0.4531, 0.7136], ["O", 0.0506, 0.3123, 0.9438], ["Al", 0.3872, 0.4648, 0.6155], ["Al", 0.2156, 0.1192, 0.7096], ["O", 0.8043, 0.366, 0.7621], ["O", 0.6588, 0.5805, 0.4536], ["Al", 0.1857, 0.7521, 0.9086]]}, "structure_after_r2scan": {"lattice_angstrom": [[11.592, 0.0, 0.0], [0.0, 11.592, 0.0], [0.0, 0.0, 32.053]], "sites_fractional": [["Ge", 0.0033, 0.024, 0.4475], ["Ge", 0.2015, 0.2456, 0.4623], ["Ge", 0.0172, 0.5463, 0.4563], ["Ge", 0.2203, 0.7563, 0.4528], ["Ge", 0.5702, 0.041, 0.449], ["Ge", 0.6933, 0.223, 0.4554], ["Ge", 0.5112, 0.5045, 0.4504], ["Ge", 0.6653, 0.7261, 0.4678], ["Ge", 0.1145, 0.3854, 0.411], ["Sn", 0.3666, 0.1204, 0.4193], ["Ge", 0.1182, 0.8842, 0.4053], ["Sn", 0.3689, 0.6367, 0.41], ["Ge", 0.6093, 0.3621, 0.4065], ["Sn", 0.8589, 0.1451, 0.4073], ["Ge", 0.6317, 0.8681, 0.408], ["Sn", 0.8635, 0.637, 0.4061], ["Ge", 0.004, 0.2606, 0.3618], ["Ge", 0.2507, 0.9997, 0.3626], ["Ge", 0.0011, 0.7572, 0.3599], ["Ge", 0.2458, 0.497, 0.3633], ["Ge", 0.4875, 0.2428, 0.3623], ["Ge", 0.7507, 0.9947, 0.3609], ["Ge", 0.5034, 0.7551, 0.3614], ["Ge", 0.7412, 0.4896, 0.3628], ["Ge", 0.125, 0.125, 0.3179], ["Ge", 0.375, 0.375, 0.3179], ["Ge", 0.125, 0.625, 0.3179], ["Ge", 0.375, 0.875, 0.3179], ["Ge", 0.625, 0.125, 0.3179], ["Ge", 0.875, 0.375, 0.3179], ["Ge", 0.625, 0.625, 0.3179], ["Ge", 0.875, 0.875, 0.3179], ["Ge", 0.0041, 0.9959, 0.2742], ["Ge", 0.2459, 0.2541, 0.2742], ["Ge", 0.0041, 0.4959, 0.2742], ["Ge", 0.2459, 0.7541, 0.2742], ["Ge", 0.5041, 0.9959, 0.2742], ["Ge", 0.7459, 0.2541, 0.2742], ["Ge", 0.5041, 0.4959, 0.2742], ["Ge", 0.7459, 0.7541, 0.2742], ["Ge", 0.125, 0.375, 0.2275], ["Sn", 0.375, 0.125, 0.2275], ["Ge", 0.125, 0.875, 0.2275], ["Sn", 0.375, 0.625, 0.2275], ["Ge", 0.625, 0.375, 0.2275], ["Sn", 0.875, 0.125, 0.2275], ["Ge", 0.625, 0.875, 0.2275], ["Sn", 0.875, 0.625, 0.2275], ["Ge", 0.0041, 0.2541, 0.1808], ["Ge", 0.2459, 0.9959, 0.1808], ["Ge", 0.0041, 0.7541, 0.1808], ["Ge", 0.2459, 0.4959, 0.1808], ["Ge", 0.5041, 0.2541, 0.1808], ["Ge", 0.7459, 0.9959, 0.1808], ["Ge", 0.5041, 0.7541, 0.1808], ["Ge", 0.7459, 0.4959, 0.1808], ["Ge", 0.125, 0.125, 0.1371], ["Ge", 0.375, 0.375, 0.1371], ["Ge", 0.125, 0.625, 0.1371], ["Ge", 0.375, 0.875, 0.1371], ["Ge", 0.625, 0.125, 0.1371], ["Ge", 0.875, 0.375, 0.1371], ["Ge", 0.625, 0.625, 0.1371], ["Ge", 0.875, 0.875, 0.1371], ["Ge", 0.9958, 0.0024, 0.0915], ["Ge", 0.2606, 0.2423, 0.0937], ["Ge", 0.0098, 0.4943, 0.0954], ["Ge", 0.2459, 0.7594, 0.091], ["Ge", 0.5074, 0.9904, 0.0902], ["Ge", 0.744, 0.2482, 0.0948], ["Ge", 0.5003, 0.506, 0.0936], ["Ge", 0.7564, 0.742, 0.0927], ["Ge", 0.1425, 0.3777, 0.0542], ["Sn", 0.3876, 0.1247, 0.0392], ["Ge", 0.1281, 0.8909, 0.0457], ["Sn", 0.3802, 0.6372, 0.0421], ["Ge", 0.6267, 0.3785, 0.0533], ["Sn", 0.8541, 0.1184, 0.0396], ["Ge", 0.6383, 0.8616, 0.0474], ["Sn", 0.8862, 0.61, 0.0439], ["Ge", 0.0403, 0.2855, 0.9971], ["Ge", 0.1997, 0.0526, 1.0], ["Ge", 0.0039, 0.7678, 0.0022], ["Ge", 0.2654, 0.4767, 0.0048], ["Ge", 0.4983, 0.2972, 0.0014], ["Ge", 0.7532, 0.9491, 0.9902], ["Ge", 0.5446, 0.7282, 0.9966], ["Ge", 0.7939, 0.4273, 0.0081], ["O", 0.279, 0.8388, 0.4926], ["Al", 0.948, 0.8688, 0.6669], ["O", 0.4367, 0.4369, 0.739], ["O", 0.2756, 0.8509, 0.9178], ["Al", 0.7176, 0.5705, 0.9341], ["O", 0.7803, 0.1753, 0.7063], ["Al", 0.5139, 0.8628, 0.5331], ["O", 0.1512, 0.2586, 0.8128], ["O", 0.94, 0.0279, 0.66], ["La", 0.1111, 0.192, 0.8877], ["O", 0.4688, 0.2247, 0.5113], ["O", 0.6476, 0.984, 0.7291], ["Al", 0.3262, 0.9612, 0.7642], ["Al", 0.893, 0.6523, 0.5277], ["O", 0.0474, 0.7391, 0.9436], ["O", 0.0468, 0.1782, 0.7127], ["O", 0.8249, 0.66, 0.9134], ["O", 0.6606, 0.5529, 0.7093], ["Al", 0.9032, 0.7829, 0.9249], ["Al", 0.6903, 0.6939, 0.6918], ["O", 0.035, 0.5459, 0.8365], ["Al", 0.7698, 0.3312, 0.7062], ["Al", 0.3024, 0.0107, 0.9013], ["Al", 0.079, 0.7703, 0.5838], ["Al", 0.8701, 0.105, 0.6157], ["Al", 0.8801, 0.2047, 0.8337], ["Al", 0.9354, 0.0234, 0.7912], ["Al", 0.8905, 0.4622, 0.7731], ["O", 0.2291, 0.2398, 0.7416], ["O", 0.9544, 0.9764, 0.4964], ["O", 0.6208, 0.3198, 0.6972], ["Al", 0.1342, 0.4334, 0.8185], ["Al", 0.0661, 0.2505, 0.7635], ["Al", 0.2744, 0.6656, 0.7749], ["O", 0.8945, 0.6033, 0.751], ["O", 0.3737, 0.3258, 0.815], ["Al", 0.5119, 0.7378, 0.819], ["Al", 0.3002, 0.7077, 0.5942], ["O", 0.9396, 0.1761, 0.7818], ["O", 0.4538, 0.4823, 0.5035], ["Al", 0.0447, 0.9285, 0.8555], ["O", 0.5382, 0.7361, 0.5004], ["O", 0.3883, 0.7337, 0.6393], ["O", 0.6392, 0.7007, 0.6362], ["O", 0.4393, 0.7541, 0.5657], ["O", 0.9095, 0.8837, 0.8849], ["O", 0.7514, 0.0105, 0.6188], ["O", 0.1361, 0.6359, 0.4702], ["Al", 0.6265, 0.1518, 0.7141], ["O", 0.9407, 0.5276, 0.5026], ["Al", 0.5253, 0.7951, 0.6137], ["O", 0.7327, 0.2178, 0.8299], ["Al", 0.263, 0.9273, 0.5374], ["O", 0.3114, 0.6413, 0.7213], ["Al", 0.4183, 0.0269, 0.6707], ["O", 0.8979, 0.984, 0.7376], ["O", 0.1663, 0.998, 0.873], ["O", 0.874, 0.7451, 0.8202], ["O", 0.3511, 0.5704, 0.5745], ["O", 0.4268, 0.3585, 0.5803], ["O", 0.0612, 0.1323, 0.0023], ["O", 0.5387, 0.7487, 0.7058], ["O", 0.0898, 0.7717, 0.8616], ["La", 0.566, 0.068, 0.8307], ["O", 0.5478, 0.1133, 0.6691], ["O", 0.4171, 0.9553, 0.7199], ["Al", 0.6051, 0.039, 0.6216], ["O", 0.7933, 0.9625, 0.8038], ["O", 0.8045, 0.52, 0.8157], ["Al", 0.6653, 0.5241, 0.8367], ["Al", 0.8774, 0.3916, 0.6301], ["O", 0.2504, 0.324, 0.5051], ["Al", 0.2718, 0.4858, 0.9084], ["O", 0.4149, 0.6274, 0.802], ["O", 0.0691, 0.5697, 0.6845], ["O", 0.1117, 0.6974, 0.7758], ["O", 0.2792, 0.64, 0.9028], ["O", 0.4888, 0.7613, 0.8725], ["Al", 0.5571, 0.3685, 0.9071], ["O", 0.4508, 0.5133, 0.6619], ["O", 0.6193, 0.8659, 0.5734], ["O", 0.3605, 0.0812, 0.7956], ["O", 0.5885, 0.1902, 0.7667], ["O", 0.4556, 0.9864, 0.894], ["Al", 0.4966, 0.096, 0.5363], ["O", 0.6449, 0.4938, 0.8918], ["O", 0.076, 0.1517, 0.4768], ["La", 0.8256, 0.8822, 0.5607], ["Al", 0.1019, 0.5282, 0.6312], ["O", 0.7465, 0.4617, 0.6157], ["Al", 0.386, 0.7496, 0.9104], ["O", 0.8127, 0.6687, 0.5732], ["O", 0.9807, 0.8399, 0.6158], ["O", 0.1958, 0.4924, 0.956], ["O", 0.6648, 0.8987, 0.8653], ["O", 0.511, 0.8674, 0.7899], ["O", 0.6474, 0.6658, 0.8176], ["O", 0.9387, 0.0717, 0.5693], ["Al", 0.971, 0.6664, 0.7073], ["La", 0.9698, 0.4677, 0.9016], ["O", 0.9981, 0.7558, 0.5388], ["O", 0.4063, 0.9748, 0.5441], ["O", 0.7291, 0.772, 0.7481], ["O", 0.1861, 0.9949, 0.7407], ["O", 0.4058, 0.4151, 0.899], ["O", 0.0391, 0.9143, 0.7994], ["La", 0.6489, 0.3288, 0.5703], ["O", 0.596, 0.5522, 0.5652], ["Al", 0.3884, 0.3451, 0.5266], ["Al", 0.5489, 0.4528, 0.7017], ["Al", 0.3918, 0.2849, 0.8676], ["O", 0.4892, 0.7897, 0.9488], ["O", 0.996, 0.4525, 0.6076], ["Al", 0.0227, 0.6895, 0.8203], ["O", 0.9474, 0.3134, 0.8613], ["O", 0.2297, 0.0689, 0.9473], ["O", 0.2351, 0.4493, 0.6393], ["O", 0.0321, 0.4, 0.7715], ["Al", 0.9137, 0.1067, 0.7054], ["O", 0.6363, 0.6216, 0.9752], ["O", 0.4944, 0.9352, 0.6349], ["Al", 0.7813, 0.6657, 0.7853], ["O", 0.2738, 0.8243, 0.7768], ["O", 0.6732, 0.9309, 0.9454], ["Al", 0.5665, 0.8857, 0.9074], ["O", 0.2879, 0.097, 0.6684], ["O", 0.1761, 0.0433, 0.5392], ["O", 0.9568, 0.0728, 0.848], ["O", 0.3091, 0.1677, 0.8801], ["O", 0.8487, 0.7426, 0.6808], ["Al", 0.4199, 0.4661, 0.792], ["O", 0.8862, 0.2932, 0.0114], ["O", 0.5829, 0.3178, 0.9567], ["O", 0.7942, 0.7425, 0.4957], ["O", 0.5738, 0.1324, 0.5806], ["O", 0.5773, 0.4276, 0.8092], ["O", 0.3715, 0.3757, 0.9883], ["Al", 0.6632, 0.3037, 0.7913], ["O", 0.2196, 0.83, 0.5761], ["Al", 0.7994, 0.8638, 0.8463], ["O", 0.5375, 0.2513, 0.8734], ["Al", 0.2906, 0.2151, 0.792], ["Al", 0.0372, 0.0716, 0.529], ["O", 0.58, 0.9919, 0.5028], ["O", 0.8026, 0.4539, 0.9534], ["O", 0.1786, 0.4134, 0.8739], ["Al", 0.7669, 0.9177, 0.7511], ["O", 0.88, 0.8467, 0.9759], ["O", 0.7196, 0.2694, 0.5058], ["Al", 0.539, 0.8751, 0.7357], ["Al", 0.7033, 0.5993, 0.5994], ["Al", 0.1232, 0.8507, 0.7559], ["O", 0.2488, 0.5027, 0.7891], ["O", 0.8868, 0.3924, 0.6846], ["Al", 0.4757, 0.6098, 0.5416], ["Al", 0.4223, 0.6624, 0.6848], ["O", 0.04, 0.8114, 0.7091], ["O", 0.1531, 0.6537, 0.6072], ["O", 0.8304, 0.2494, 0.6158], ["La", 0.2344, 0.4533, 0.7115], ["O", 0.0367, 0.3116, 0.9441], ["Al", 0.3698, 0.4642, 0.6136], ["Al", 0.1902, 0.1175, 0.7072], ["O", 0.7804, 0.3606, 0.7609], ["O", 0.648, 0.5771, 0.4562], ["Al", 0.1665, 0.7506, 0.9074]]}, "definitions": "The barrier for holes is the channel's valence edge less the insulator's, and that for electrons is the insulator's conduction edge less the channel's. By our own rule, the glass's valence edge passes over one filled level for every 20 anions, which in oxides usually puts it 0.2 to 0.7 eV under the highest, and with nitrogen can put it further. Its conduction edge passes over up to as many empty levels that are spread over fewer than ten atoms.", "notes_on_the_results": {"caveats": ["The channel has next to no gap in this calculation, and any that the real one has would lower the barrier for electrons."], "why_null": "Most of this design's stacks have no gap, so charge can cross their interfaces and pin the line-up. The mean barriers are left null, as are those of each stack with no gap."}, "run_times": ["r²SCAN and HSE06 on the channel's crystal in our DFT code (8 atoms): 55 s on 16 vCPUs (Intel Xeon).", "melt, quench and vibrations of the glass with PET-MAD, 6 runs (120 atoms): 2,777 to 2,895 s each on 4 vCPUs (AMD EPYC).", "r²SCAN relaxation of the glass in our DFT code, 6 runs (120 atoms): 106 to 367 s each on 16 vCPUs (AMD EPYC, Intel Xeon).", "levels of the glass in our DFT code, once with HSE06 and twice with dielectric-dependent PBE0, 6 runs (120 atoms): 172 to 497 s each on 16 vCPUs (AMD EPYC, Intel Xeon).", "melt and quench of the insulator on the channel with PET-MAD, 10 runs (254 atoms): 532 to 3,785 s each on 16 vCPUs (AMD EPYC, Intel Xeon).", "r²SCAN relaxation of the stack in our DFT code, 10 runs (254 atoms): 186 to 644 s each on 16 vCPUs (AMD EPYC, Intel Xeon)."]}